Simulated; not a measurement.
{"formula": "Ba2AuBi", "space_group": "Fm-3m", "property": "phonon spectrum", "method": {"name": "harmonic phonons by finite displacements in r²SCAN+rVV10", "program": "The DFT code for the forces and phonopy 4.13 for the interpolation, with our own scripts for the force constants and sums", "known_error": "In our tests of r²SCAN on insulators without moments, the highest optical frequency at Γ, without any longitudinal shift, was typically 1.3% from the measured one (91 crystals) and the entropy at 298 K 1.2% (62), with nine in ten within about 6 and 4%, but one soft polar mode was 30% too low."}, "notes": ["The force constants are from frozen waves at 8 distinct wavevectors, on a superlattice that is at least 23 Å across.", "The LO–TO splitting is from Born charges and ε∞ found by perturbation theory with r²SCAN.", "The optical frequencies at Γ are without the shift of the longitudinal modes.", "The sums over the modes are given whether or not the crystal survives to each temperature, and leave out anharmonicity and thermal expansion.", "An instability between the calculated wavevectors could be missed, as could a weak one to a uniform strain.", "The Debye temperature is that of a Debye spectrum with the same mean frequency, and can lie far from the usual one, which rests on the sound waves.", "The dispersion's lines are in the reciprocal axes of the conventional cell, and run from Γ up to the wave that doubles the primitive cell. A point with * is interpolated, which is least sure for the lowest branches, and can make a real mode imaginary. At ζ = 0 the longitudinal modes have their shift for that direction.", "The vibrations are calculated without spin–orbit coupling, which can shift them with such heavy atoms.", "The remaining notes are on the crystal's structure and ground state.", "Without spin–orbit coupling, the gap in r²SCAN+rVV10 of a compound of Pb, Bi or Po can be far wider than the real one, as it is in PbTe and Bi₂Te₃.", "With spin–orbit coupling a gap in r²SCAN+rVV10 is usually too narrow, so it needn't be nearer the real one than the gap without."], "values": {"has_imaginary_modes": false, "highest_frequency_cm-1": 111, "optical_frequencies_at_gamma_cm-1": [38, 38, 38, 86, 86, 86, 86, 86, 86], "highest_longitudinal_frequency_at_gamma_cm-1": 107, "frequencies_at_zone_boundary_cm-1": {"L": [30, 30, 34, 43, 43, 71, 72, 72, 76, 86, 95, 95], "X": [32, 32, 34, 38, 38, 48, 57, 57, 74, 101, 101, 111]}, "dispersion_cm-1": {"(ζ, 0, 0)": {"ζ = 0": [0, 0, 0, 38, 38, 39, 86, 86, 86, 86, 86, 107], "ζ = 1/4*": [13, 13, 25, 37, 37, 43, 78, 78, 82, 93, 93, 108], "ζ = 1/2": [25, 25, 32, 36, 36, 58, 68, 68, 70, 98, 98, 109], "ζ = 3/4*": [31, 31, 34, 35, 35, 55, 61, 61, 71, 101, 101, 110], "ζ = 1": [32, 32, 34, 38, 38, 48, 57, 57, 74, 101, 101, 111]}, "(ζ, ζ, 0)": {"ζ = 0": [0, 0, 0, 38, 38, 39, 86, 86, 86, 86, 86, 107], "ζ = 1/4*": [18, 21, 30, 37, 40, 44, 72, 82, 85, 90, 92, 105], "ζ = 1/2": [28, 30, 32, 40, 43, 57, 65, 73, 88, 89, 94, 97], "ζ = 3/4*": [30, 33, 33, 42, 49, 51, 58, 62, 81, 91, 99, 106], "ζ = 1": [32, 32, 34, 38, 38, 48, 57, 57, 74, 101, 101, 111]}, "(ζ, ζ, ζ)": {"ζ = 0": [0, 0, 0, 38, 38, 39, 86, 86, 86, 86, 86, 107], "ζ = 1/8*": [13, 13, 22, 38, 38, 39, 82, 82, 84, 90, 90, 106], "ζ = 1/4": [24, 24, 32, 39, 39, 47, 77, 77, 81, 93, 93, 101], "ζ = 3/8*": [29, 29, 33, 42, 42, 61, 73, 73, 79, 91, 94, 94], "ζ = 1/2": [30, 30, 34, 43, 43, 71, 72, 72, 76, 86, 95, 95]}}, "density_of_states": {"bin_width_cm-1": 10, "percent_of_modes": [0, 1, 8, 22, 12, 9, 11, 7, 8, 16, 6, 0]}, "mean_frequency_cm-1": 61, "mean_frequency_by_element_cm-1": {"Ba": 73, "Au": 32, "Bi": 67}, "debye_temperature_of_the_mean_frequency_K": 117, "widest_gap_cm-1": 0, "zero_point_energy_meV_per_atom": 11.4, "vibrational_free_energy_meV_per_atom": {"50 K": 8, "100 K": -5, "200 K": -47, "298 K": -102, "600 K": -314, "1000 K": -655}, "vibrational_entropy_J_per_K_mol_atoms": {"50 K": 16.8, "100 K": 31.6, "200 K": 48.2, "298 K": 58.1, "600 K": 75.4, "1000 K": 88.2}, "isochoric_heat_capacity_J_per_K_mol_atoms": {"50 K": 19.1, "100 K": 23.2, "200 K": 24.5, "298 K": 24.7, "600 K": 24.9, "1000 K": 24.9}, "isochoric_specific_heat_at_298_K_J_per_g_K": 0.145, "mean_on_site_force_constant_N_per_m": {"Ba": 47, "Au": 12, "Bi": 63}, "rms_displacement_along_one_axis_at_298_K_Å": {"Ba": 0.127, "Au": 0.195, "Bi": 0.118}, "rms_displacement_along_one_axis_at_0_K_Å": {"Ba": 0.044, "Au": 0.052, "Bi": 0.038}}, "structure": {"cell": {"a": 8.279}, "sites": [["Ba", "8c", 0.25, 0.25, 0.25], ["Au", "4a", 0, 0, 0], ["Bi", "4b", 0.5, 0.5, 0.5]], "relaxed_in": "r²SCAN+rVV10", "starting_structure": "a calculated one from the Materials Project"}, "ground_state": {"method": "r²SCAN+rVV10", "program": "dft", "energy_above_hull_meV_per_atom": 24, "magnetic_order": "none"}, "notes_on_the_results": {"notes": ["The zone's boundary is listed only where a wave doubles the cell. The softest mode there has 98% of its kinetic energy on Au, and moves the atoms mostly across the wavevector. Au moves furthest.", "The spectrum has no gap wider than 6 cm⁻¹."]}, "run_times": {"this_property": ["r²SCAN+rVV10 single point (4 atoms, 8×8×8 k-mesh): 10 s on 4 vCPUs (AMD EPYC).", "r²SCAN+rVV10 single point, 18 runs: from 14 s (4 atoms, 8×8×8 k-mesh) to 55 s (16 atoms, 128 k-points) on 16 vCPUs (AMD EPYC), summing to 11 min.", "r²SCAN DFPT permittivity and Born charges with their ground state (4 atoms, 6×6×6 k-mesh, 10×10×10 k-mesh for the density and further k-points of its own for the field's response): 3.2 min on 4 vCPUs (Intel Xeon Platinum 8488C).", "phonopy, phonon spectrum and thermal properties from given force constants (4 atoms): 2 s on 4 vCPUs (AMD EPYC).", "phonopy, phonon density of states from given force constants (4 atoms): 3 s on 4 vCPUs (AMD EPYC).", "phonopy, phonon dispersion from given force constants (4 atoms): 2 s on 4 vCPUs (AMD EPYC).", "Together these used 3.1 vCPU-hours."]}}